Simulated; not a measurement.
{"material": "Al₀.₃₇₅Ga₀.₆₂₅N/In₀.₁₈₇₅Al₀.₈₁₂₅N on GaN(0001)", "family": "junctions of wurtzite nitrides and oxides", "design": {"substrate": "GaN", "face": "0001", "first": "Al0.375Ga0.625N", "second": "In0.1875Al0.8125N"}, "junction": "Al₀.₃₇₅Ga₀.₆₂₅N/In₀.₁₈₇₅Al₀.₈₁₂₅N on GaN(0001)", "substrate": "GaN", "face": "0001", "method": "VASP 6.6.1, with our DFT code for larger cells. Each layer is strained to the substrate's lattice and relaxed in r²SCAN+rVV10. Its band edges are HSE06's, plus the shift that spin–orbit coupling gives the valence edge in r²SCAN. A superlattice of the two, relaxed in r²SCAN, lines them up. An alloy's conduction edge is the centre of its lowest unfolded valley. For the second layer, our DFT code then relaxed the small cell and several random ones of 256 atoms in r²SCAN+rVV10, under the same strain, and calculated their levels in HSE06. The random cells' mean edges take the place of the small cell's. They are lined up with that cell by the mean potential at their atoms. The two programs' energies are matched at the small cell's highest filled and lowest empty levels, and our DFT code's unfolded weights are scaled to match VASP's in the small cell. The superlattice, the spin–orbit shift and the structures that are shown are the small cell's.", "check_against_measurements": {"summary": "Against ten measured wurtzite junctions, all with GaN or ZnO as one side, changes in the barrier for holes were worse than predicting none. That comes from ScAlN on GaN, which missed a second-hand value (Jin et al., 2020, as quoted by Lonergan et al., 2026) by 0.79 eV. Our DFT code gives the same barrier within 0.01, and the cause is unchecked. Scandium was left out of these rules after that was seen. The other nine missed by 0.07 on average, where their measured barriers average only 0.11 and none is over 0.25, so they miss the bar too. Of four barriers for electrons, two came out at about half the measured value, and one at over twice it. Larger barriers are unchecked, and the gaps weren't scored.", "properties": {"barrier for electrons": {"bar": "missed, with only four measured junctions against the six needed, which were 0.18 eV off on barriers that average 0.33", "least_change_taken_as_resolved": "0.35 eV"}, "barrier for holes": {"bar": "missed, with an error in a change of 0.25 eV, or 0.09 without one junction with scandium, where predicting no change has 0.17 and the bar is half of that", "least_change_taken_as_resolved": "0.35 eV"}}, "failed": {"barrier for holes, counting one junction with scandium, which was then left out of the family": "an error in a change of 0.25 eV, against a bar of 0.09 and 0.17 for predicting no change"}}, "limits": "The atoms are at rest and the interfaces abrupt. Each layer is taken as coherent and uniform, whether or not it could be grown so. This method's gaps are mostly too small, by up to about 0.3 eV in cubic III–V compounds, 0.5 in cubic II–VI ones and 0.9 in ZnO, so it can close a narrow gap that is really open. On this polar face the layers' polarisation gives them fields. The barriers are the steps at the interfaces, without those. In the second layer, the small cell lines indium up in a chain, which tends to lift and split its top valence levels. That is why the edges are from larger cells. The splitting and the structures that are shown, the superlattice's too, have the chain, and aren't the random alloy's. The random cells' standard errors are only from the scatter between them, and their edges aren't known to have converged with their size. In the second layer, the highest level of some random cells is a tail state with little of Γ's weight, and their band itself lies lower. The alloy of the first layer has only its small cell. An alloy's small cell can split its top valence bands without any strain, which lifts its valence edge. The small cell also mixes the valleys, so the conduction edge can lie 0.3 eV or more above the cell's lowest level, and is then uncertain by about 0.1. The line-up is the mean over two cuts of the alloy's cell, of which the first is shown. The check against measurements was made without the larger cells, so it doesn't test that step.", "definition": "A barrier is the step in energy that a carrier meets in passing from the first layer into the second, as the mean of the superlattice's two interfaces. For electrons it is the second layer's conduction edge less the first's, and for holes the first layer's valence edge less the second's.", "barriers_eV": {"HSE06": {"electrons": -0.11, "holes": 0.133}, "HSE06 with spin–orbit coupling": {"electrons": -0.11, "holes": 0.136}}, "alignment_as_calculated": "of type II, with electrons in the second layer and holes in the first, whose edges lie 3.77 eV apart, though its smaller barrier is near enough to zero for the method's error to change the type", "fields_along_0001_in_the_superlattices_layers_MV_per_cm": [0.2, 1.0], "first_layer": {"material": "Al0.375Ga0.625N", "cell": "one special quasirandom structure of 32 atoms", "unstrained_a_by_Vegards_law_A": 3.152, "mean_strain_in_plane_percent": 0.95, "strain_along_growth_axis_percent": -0.32, "mean_tensile_stress_in_plane_GPa": 4.6, "mean_bond_lengths_A": {"Al–N": 1.905, "Ga–N": 1.954}, "band_gap_eV": {"HSE06": 3.881, "HSE06 with spin–orbit coupling": 3.881}, "HSE06_valleys_above_conduction_edge_eV": {"Γ": [0.0], "U": [1.75, 1.75, 1.75], "K": [2.44], "M": [2.48, 2.48, 2.48]}, "r2SCAN_splitting_of_top_two_valence_bands_by_strain_and_the_cells_low_symmetry_eV": 0.099, "structure_before_relaxing": {"cell_A": [[6.364, 0.0, 0.0], [-3.182, 5.511, 0.0], [0.0, 0.0, 10.146]], "symbols": ["Al", "N", "Ga", "N", "Ga", "N", "Al", "N", "Ga", "N", "Al", "N", "Ga", "N", "Ga", "N", "Ga", "N", "Ga", "N", "Ga", "N", "Al", "N", "Ga", "N", "Ga", "N", "Al", "N", "Al", "N"], "positions_A": [[0.0, 1.837, 1.268], [0.0, 1.837, 3.171], [1.591, 0.919, 3.805], [1.591, 0.919, 0.634], [0.0, 1.837, 6.341], [0.0, 1.837, 8.244], [1.591, 0.919, 8.878], [1.591, 0.919, 5.707], [-1.591, 4.593, 1.268], [-1.591, 4.593, 3.171], [0.0, 3.674, 3.805], [0.0, 3.674, 0.634], [-1.591, 4.593, 6.341], [-1.591, 4.593, 8.244], [0.0, 3.674, 8.878], [0.0, 3.674, 5.707], [3.182, 1.837, 1.268], [3.182, 1.837, 3.171], [4.773, 0.919, 3.805], [4.773, 0.919, 0.634], [3.182, 1.837, 6.341], [3.182, 1.837, 8.244], [4.773, 0.919, 8.878], [4.773, 0.919, 5.707], [1.591, 4.593, 1.268], [1.591, 4.593, 3.171], [3.182, 3.674, 3.805], [3.182, 3.674, 0.634], [1.591, 4.593, 6.341], [1.591, 4.593, 8.244], [3.182, 3.674, 8.878], [3.182, 3.674, 5.707]]}, "structure_after_relaxing": {"cell_A": [[6.364, 0.0, 0.0], [-3.182, 5.511, 0.0], [0.0, 0.0, 10.171]], "symbols": ["Al", "N", "Ga", "N", "Ga", "N", "Al", "N", "Ga", "N", "Al", "N", "Ga", "N", "Ga", "N", "Ga", "N", "Ga", "N", "Ga", "N", "Al", "N", "Ga", "N", "Ga", "N", "Al", "N", "Al", "N"], "positions_A": [[-0.002, 1.834, 1.246], [-0.004, 1.877, 3.152], [1.586, 0.923, 3.79], [1.552, 0.937, 0.621], [-0.001, 1.841, 6.356], [0.001, 1.798, 8.308], [1.588, 0.919, 8.894], [1.592, 0.921, 5.737], [-1.595, 4.593, 1.25], [-1.559, 4.571, 3.209], [0.002, 3.669, 3.798], [0.002, 3.635, 0.662], [-1.585, 4.591, 6.354], [-1.621, 4.614, 8.312], [0.005, 3.674, 8.888], [0.036, 3.692, 5.708], [3.184, 1.838, 1.224], [3.185, 1.839, 3.176], [4.777, 0.92, 3.801], [4.812, 0.934, 0.611], [3.184, 1.835, 6.376], [3.182, 1.834, 8.344], [4.777, 0.913, 8.883], [4.772, 0.88, 5.758], [1.593, 4.595, 1.251], [1.557, 4.574, 3.203], [3.179, 3.675, 3.812], [3.179, 3.68, 0.59], [1.587, 4.592, 6.354], [1.622, 4.614, 8.257], [3.177, 3.679, 8.87], [3.148, 3.691, 5.768]]}}, "second_layer": {"material": "In0.1875Al0.8125N", "cell": "one special quasirandom structure of 32 atoms, and 12 random cells of 256 for its edges", "unstrained_a_by_Vegards_law_A": 3.184, "mean_strain_in_plane_percent": -0.06, "strain_along_growth_axis_percent": 0.4, "mean_tensile_stress_in_plane_GPa": 0.3, "mean_bond_lengths_A": {"Al–N": 1.908, "In–N": 2.101}, "band_gap_eV": {"HSE06": 3.904, "HSE06 with spin–orbit coupling": 3.908}, "standard_errors_of_the_random_cells_mean_eV": {"valence_edge": 0.02, "conduction_edge": 0.005, "gap": 0.024}, "small_cells_HSE06_valleys_above_its_own_conduction_edge_eV": {"Γ": [0.0], "U": [1.66, 1.71, 1.66], "K": [2.11], "M": [2.46, 2.54, 2.46]}, "small_cells_r2SCAN_splitting_of_top_two_valence_bands_by_strain_and_its_low_symmetry_eV": 0.318, "small_cells_own_highest_level_above_the_valence_edge_eV": 0.244, "structure_before_relaxing": {"cell_A": [[6.364, 0.0, 0.0], [-3.182, 5.511, 0.0], [0.0, 0.0, 10.224]], "symbols": ["In", "N", "Al", "N", "Al", "N", "Al", "N", "Al", "N", "Al", "N", "Al", "N", "Al", "N", "In", "N", "Al", "N", "Al", "N", "Al", "N", "Al", "N", "In", "N", "Al", "N", "Al", "N"], "positions_A": [[0.0, 1.837, 1.278], [0.0, 1.837, 3.195], [1.591, 0.919, 3.834], [1.591, 0.919, 0.639], [0.0, 1.837, 6.39], [0.0, 1.837, 8.307], [1.591, 0.919, 8.946], [1.591, 0.919, 5.751], [-1.591, 4.593, 1.278], [-1.591, 4.593, 3.195], [0.0, 3.674, 3.834], [0.0, 3.674, 0.639], [-1.591, 4.593, 6.39], [-1.591, 4.593, 8.307], [0.0, 3.674, 8.946], [0.0, 3.674, 5.751], [3.182, 1.837, 1.278], [3.182, 1.837, 3.195], [4.773, 0.919, 3.834], [4.773, 0.919, 0.639], [3.182, 1.837, 6.39], [3.182, 1.837, 8.307], [4.773, 0.919, 8.946], [4.773, 0.919, 5.751], [1.591, 4.593, 1.278], [1.591, 4.593, 3.195], [3.182, 3.674, 3.834], [3.182, 3.674, 0.639], [1.591, 4.593, 6.39], [1.591, 4.593, 8.307], [3.182, 3.674, 8.946], [3.182, 3.674, 5.751]]}, "structure_after_relaxing": {"cell_A": [[6.364, 0.0, 0.0], [-3.182, 5.511, 0.0], [0.0, 0.0, 10.261]], "symbols": ["In", "N", "Al", "N", "Al", "N", "Al", "N", "Al", "N", "Al", "N", "Al", "N", "Al", "N", "In", "N", "Al", "N", "Al", "N", "Al", "N", "Al", "N", "In", "N", "Al", "N", "Al", "N"], "positions_A": [[-0.0, 1.834, 1.306], [-0.0, 1.836, 3.461], [1.603, 0.891, 3.937], [1.574, 0.777, 0.466], [-0.0, 1.843, 6.389], [-0.0, 1.852, 8.305], [1.583, 0.904, 8.876], [1.594, 0.895, 5.847], [-1.572, 4.61, 1.198], [-1.461, 4.681, 3.131], [0.0, 3.717, 3.866], [0.0, 3.8, 0.558], [-1.576, 4.587, 6.458], [-1.58, 4.581, 8.331], [0.0, 3.685, 8.922], [-0.0, 3.694, 5.791], [3.182, 1.816, 1.251], [3.182, 1.692, 3.383], [4.761, 0.891, 3.937], [4.79, 0.777, 0.466], [3.182, 1.82, 6.452], [3.182, 1.837, 8.354], [4.781, 0.904, 8.876], [4.77, 0.895, 5.847], [1.572, 4.61, 1.198], [1.461, 4.681, 3.131], [3.182, 3.719, 3.877], [3.182, 3.816, 0.589], [1.576, 4.587, 6.458], [1.58, 4.581, 8.331], [3.182, 3.694, 8.915], [3.182, 3.674, 6.004]]}}, "superlattice_before_relaxing": {"cell_A": [[6.364, 0.0, 0.0], [-3.182, 5.511, 0.0], [0.0, 0.0, 30.648]], "symbols": ["Al", "N", "Ga", "N", "Ga", "N", "Al", "N", "Ga", "N", "Al", "N", "Ga", "N", "Ga", "N", "Ga", "N", "Ga", "N", "Ga", "N", "Al", "N", "Ga", "N", "Ga", "N", "Al", "N", "Al", "N", "Al", "N", "Ga", "N", "Ga", "N", "Al", "N", "Ga", "N", "Ga", "N", "Ga", "N", "Ga", "N", "In", "N", "Al", "N", "Al", "N", "Al", "N", "Al", "N", "Al", "N", "Al", "N", "Al", "N", "In", "N", "Al", "N", "Al", "N", "Al", "N", "Al", "N", "In", "N", "Al", "N", "Al", "N", "In", "N", "Al", "N", "Al", "N", "Al", "N", "In", "N", "Al", "N", "Al", "N", "In", "N"], "positions_A": [[-0.002, 1.834, 1.246], [-0.004, 1.877, 3.152], [1.586, 0.923, 3.79], [1.552, 0.937, 0.621], [-0.001, 1.841, 6.356], [0.001, 1.798, 8.308], [1.588, 0.919, 8.894], [1.592, 0.921, 5.737], [-1.595, 4.593, 1.25], [-1.559, 4.571, 3.209], [0.002, 3.669, 3.798], [0.002, 3.635, 0.662], [-1.585, 4.591, 6.354], [-1.621, 4.614, 8.312], [0.005, 3.674, 8.888], [0.036, 3.692, 5.708], [3.184, 1.838, 1.224], [3.185, 1.839, 3.176], [4.777, 0.92, 3.801], [4.812, 0.934, 0.611], [3.184, 1.835, 6.376], [3.182, 1.834, 8.344], [4.777, 0.913, 8.883], [4.772, 0.88, 5.758], [1.593, 4.595, 1.251], [1.557, 4.574, 3.203], [3.179, 3.675, 3.812], [3.179, 3.68, 0.59], [1.587, 4.592, 6.354], [1.622, 4.614, 8.257], [3.177, 3.679, 8.87], [3.148, 3.691, 5.768], [-0.002, 1.834, 11.417], [-0.004, 1.877, 13.323], [1.586, 0.923, 13.961], [1.552, 0.937, 10.792], [-1.595, 4.593, 11.421], [-1.559, 4.571, 13.38], [0.002, 3.669, 13.969], [0.002, 3.635, 10.833], [3.184, 1.838, 11.395], [3.185, 1.839, 13.347], [4.777, 0.92, 13.972], [4.812, 0.934, 10.782], [1.593, 4.595, 11.422], [1.557, 4.574, 13.374], [3.179, 3.675, 13.983], [3.179, 3.68, 10.761], [-0.0, 1.834, 16.562], [-0.0, 1.836, 18.718], [1.603, 0.891, 19.193], [1.574, 0.777, 15.723], [0.0, 1.843, 21.645], [-0.0, 1.852, 23.561], [1.583, 0.904, 24.133], [1.594, 0.895, 21.103], [-1.572, 4.61, 16.454], [-1.461, 4.681, 18.387], [-0.0, 3.717, 19.123], [0.0, 3.8, 15.814], [-1.576, 4.587, 21.714], [-1.58, 4.581, 23.588], [0.0, 3.685, 24.178], [0.0, 3.694, 21.048], [3.182, 1.816, 16.508], [3.182, 1.692, 18.639], [4.761, 0.891, 19.193], [4.79, 0.777, 15.723], [3.182, 1.82, 21.708], [3.182, 1.837, 23.61], [4.781, 0.904, 24.133], [4.77, 0.895, 21.103], [1.572, 4.61, 16.454], [1.461, 4.681, 18.387], [3.182, 3.719, 19.134], [3.182, 3.816, 15.845], [1.576, 4.587, 21.714], [1.58, 4.581, 23.588], [3.182, 3.694, 24.172], [3.182, 3.674, 21.261], [-0.0, 1.834, 26.823], [-0.0, 1.836, 28.979], [1.603, 0.891, 29.454], [1.574, 0.777, 25.984], [-1.572, 4.61, 26.715], [-1.461, 4.681, 28.648], [-0.0, 3.717, 29.383], [0.0, 3.8, 26.075], [3.182, 1.816, 26.768], [3.182, 1.692, 28.9], [4.761, 0.891, 29.454], [4.79, 0.777, 25.984], [1.572, 4.61, 26.715], [1.461, 4.681, 28.648], [3.182, 3.719, 29.394], [3.182, 3.816, 26.106]]}, "superlattice_after_relaxing": {"cell_A": [[6.364, 0.0, 0.0], [-3.182, 5.511, 0.0], [0.0, 0.0, 30.648]], "symbols": ["Al", "N", "Ga", "N", "Ga", "N", "Al", "N", "Ga", "N", "Al", "N", "Ga", "N", "Ga", "N", "Ga", "N", "Ga", "N", "Ga", "N", "Al", "N", "Ga", "N", "Ga", "N", "Al", "N", "Al", "N", "Al", "N", "Ga", "N", "Ga", "N", "Al", "N", "Ga", "N", "Ga", "N", "Ga", "N", "Ga", "N", "In", "N", "Al", "N", "Al", "N", "Al", "N", "Al", "N", "Al", "N", "Al", "N", "Al", "N", "In", "N", "Al", "N", "Al", "N", "Al", "N", "Al", "N", "In", "N", "Al", "N", "Al", "N", "In", "N", "Al", "N", "Al", "N", "Al", "N", "In", "N", "Al", "N", "Al", "N", "In", "N"], "positions_A": [[-0.001, 1.838, 1.227], [-0.002, 1.884, 3.146], [1.579, 0.924, 3.812], [1.554, 0.908, 0.644], [-0.001, 1.837, 6.372], [0.001, 1.798, 8.311], [1.591, 0.923, 8.884], [1.588, 0.922, 5.75], [-1.565, 4.587, 1.317], [-1.545, 4.569, 3.259], [0.003, 3.66, 3.837], [-0.001, 3.647, 0.592], [-1.587, 4.59, 6.357], [-1.621, 4.619, 8.307], [0.007, 3.679, 8.869], [0.037, 3.685, 5.732], [3.184, 1.801, 1.273], [3.184, 1.822, 3.216], [4.785, 0.92, 3.821], [4.811, 0.908, 0.64], [3.184, 1.834, 6.374], [3.183, 1.835, 8.333], [4.775, 0.917, 8.874], [4.777, 0.88, 5.769], [1.565, 4.588, 1.313], [1.544, 4.571, 3.25], [3.179, 3.667, 3.819], [3.182, 3.674, 0.809], [1.589, 4.591, 6.355], [1.623, 4.619, 8.25], [3.177, 3.68, 8.849], [3.148, 3.689, 5.774], [-0.0, 1.846, 11.385], [-0.001, 1.898, 13.284], [1.579, 0.915, 13.888], [1.555, 0.945, 10.775], [-1.597, 4.593, 11.375], [-1.562, 4.57, 13.317], [-0.001, 3.694, 13.922], [0.003, 3.641, 10.803], [3.183, 1.853, 11.376], [3.183, 1.865, 13.332], [4.785, 0.916, 13.89], [4.809, 0.942, 10.768], [1.596, 4.594, 11.381], [1.562, 4.571, 13.32], [3.182, 3.71, 13.969], [3.179, 3.683, 10.727], [0.0, 1.85, 16.599], [-0.001, 1.837, 18.749], [1.602, 0.891, 19.22], [1.573, 0.778, 15.795], [-0.001, 1.841, 21.654], [-0.001, 1.851, 23.557], [1.584, 0.901, 24.117], [1.591, 0.893, 21.118], [-1.562, 4.611, 16.505], [-1.454, 4.68, 18.424], [-0.001, 3.714, 19.158], [-0.001, 3.808, 15.825], [-1.579, 4.584, 21.72], [-1.581, 4.579, 23.582], [-0.001, 3.685, 24.165], [-0.001, 3.692, 21.067], [3.181, 1.816, 16.559], [3.181, 1.693, 18.682], [4.761, 0.891, 19.219], [4.79, 0.778, 15.797], [3.181, 1.819, 21.71], [3.181, 1.837, 23.602], [4.779, 0.901, 24.117], [4.771, 0.893, 21.118], [1.561, 4.61, 16.505], [1.453, 4.68, 18.424], [3.181, 3.723, 19.15], [3.182, 3.825, 15.949], [1.577, 4.584, 21.72], [1.579, 4.579, 23.582], [3.181, 3.693, 24.159], [3.181, 3.673, 21.269], [-0.0, 1.833, 26.779], [0.0, 1.834, 28.918], [1.597, 0.889, 29.395], [1.575, 0.773, 25.959], [-1.573, 4.608, 26.684], [-1.461, 4.677, 28.606], [-0.0, 3.709, 29.326], [-0.0, 3.801, 26.049], [3.181, 1.815, 26.735], [3.182, 1.689, 28.86], [4.767, 0.89, 29.393], [4.788, 0.774, 25.959], [1.572, 4.608, 26.684], [1.46, 4.677, 28.606], [3.182, 3.718, 29.346], [3.182, 3.816, 26.082]]}, "run_times": ["r²SCAN+rVV10 relaxation of the 32-atom cell in our DFT code (32 atoms): 11 s on 16 vCPUs (AMD EPYC).", "HSE06 levels of the 32-atom cell in our DFT code (32 atoms): 21 s on 16 vCPUs (AMD EPYC).", "r²SCAN+rVV10 relaxation of a random cell of 256 atoms in our DFT code, 12 runs (256 atoms): 112 to 418 s each on 32 vCPUs (AMD EPYC, Intel Xeon).", "HSE06 levels of a random cell of 256 atoms in our DFT code, 12 runs (256 atoms): 11 to 21 s each on one H200."]}